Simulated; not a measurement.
{"series": "Loss of an alkene from OEt in Ti(OEt)Z3, in the gas", "what_changes": "the ligand Z, which stays", "about": "These values are gathered from the members' own records, and the series may have further members that aren't given here. A pair of members is compared in the methods that have both. The methods disagree on it if two put it in opposite orders, each by more than any stated margin, and it's otherwise too close to tell if one is within that margin. Signs are counted likewise. A percentage is null where the mean size is within the margin. Agreement between methods doesn't show that they're right.", "quantities": [{"quantity": "the reaction's enthalpy at 298 K, in kJ/mol", "methods_and_checks": ["Single points, in Gaussian bases, on PBE0-D3(BJ) structures, with shared vibrational and spin–orbit terms. CCSD(T) is in a triple-zeta basis, with MP2's correction to quadruple zeta. A member may never have been made. The check that follows covers only the members that are marked as within it. On 16 measured enthalpies of reductive elimination (of H2, CH4, SiH4 or a halogen, mostly from groups 13 and 14), ωB97M-V is off by a mean of 11 kJ/mol (3.7%), and passes the marks that were set beforehand."], "members": [{"member": "TiCl3(OEt) (Z = Cl)", "ωB97M-V": 79.2, "PBE0-D3(BJ)": 95.0, "r²SCAN-D4": 88.2, "ωB97M(2)": 88.0, "CCSD(T)": 82.7}, {"member": "Ti(NMe2)3(OEt) (Z = NMe2, dimethylamido)", "ωB97M-V": 64.6, "PBE0-D3(BJ)": 79.5, "r²SCAN-D4": 72.6, "ωB97M(2)": 68.4, "CCSD(T)": 63.8}, {"member": "Ti(OMe)3(OEt) (Z = OMe, methoxo)", "ωB97M-V": 63.1, "PBE0-D3(BJ)": 78.2, "r²SCAN-D4": 72.1, "ωB97M(2)": 67.1, "CCSD(T)": 62.8}, {"member": "Ti(OEt)4 (Z = OEt, ethoxo)", "ωB97M-V": 60.1, "PBE0-D3(BJ)": 75.9, "r²SCAN-D4": 69.0, "ωB97M(2)": 64.5, "CCSD(T)": 59.0}], "agreement": {"margin": 4.0, "all methods": {"on_each_member's_sign": {"agree": 4, "disagree": 0}, "on_each_pair's_order": {"agree": 3, "disagree": 0, "too_close_to_tell": 3}}, "PBE0-D3(BJ) against ωB97M-V": {"on_each_member's_sign": {"agree": 4, "disagree": 0}, "on_each_pair's_order": {"agree": 3, "disagree": 0, "too_close_to_tell": 3}, "mean_difference": 15.4, "mean_absolute_difference_as_percent_of_the_mean_size": 23.1, "mean_absolute_difference_in_changes_between_members_as_percent_of_their_mean_size": 5.8}, "r²SCAN-D4 against ωB97M-V": {"on_each_member's_sign": {"agree": 4, "disagree": 0}, "on_each_pair's_order": {"agree": 3, "disagree": 0, "too_close_to_tell": 3}, "mean_difference": 8.72, "mean_absolute_difference_as_percent_of_the_mean_size": 13.1, "mean_absolute_difference_in_changes_between_members_as_percent_of_their_mean_size": 5.3}, "ωB97M(2) against ωB97M-V": {"on_each_member's_sign": {"agree": 4, "disagree": 0}, "on_each_pair's_order": {"agree": 3, "disagree": 0, "too_close_to_tell": 3}, "mean_difference": 5.25, "mean_absolute_difference_as_percent_of_the_mean_size": 7.9, "mean_absolute_difference_in_changes_between_members_as_percent_of_their_mean_size": 26.2}, "CCSD(T) against ωB97M-V": {"on_each_member's_sign": {"agree": 4, "disagree": 0}, "on_each_pair's_order": {"agree": 4, "disagree": 0, "too_close_to_tell": 2}, "mean_difference": 0.325, "mean_absolute_difference_as_percent_of_the_mean_size": 2.1, "mean_absolute_difference_in_changes_between_members_as_percent_of_their_mean_size": 24.3}}}, {"quantity": "the saddle point's enthalpy over the separate reactants at 298 K, in kJ/mol", "methods_and_checks": ["Single points, in Gaussian bases, on PBE0-D3(BJ) structures, with shared vibrational and spin–orbit terms. CCSD(T) is in a triple-zeta basis, with MP2's correction to quadruple zeta. A member may never have been made. The check that follows covers only the members that are marked as within it. A check on 9 measured activation energies (of β-hydride elimination from alkyls of B, Al and Ga, and of the decay of SiH4, Si2H6 and GeH4) missed its marks, as only 5 gave a saddle in PBE0. With ωB97M-V added for such saddles, 9 of the same cases give one, and ωB97M-V is off by a mean of 10 kJ/mol (6.3%), and most on Si2H6, whose saddle lies under its products. Its changes between like molecules are 83% off, and too few are clear for a verdict."], "members": [{"member": "TiCl3(OEt) (Z = Cl)", "ωB97M-V": 228.5, "PBE0-D3(BJ)": 234.0, "r²SCAN-D4": 222.4, "ωB97M(2)": 223.0, "CCSD(T)": 231.5}, {"member": "Ti(NMe2)3(OEt) (Z = NMe2, dimethylamido)", "ωB97M-V": 271.8, "PBE0-D3(BJ)": 267.8, "r²SCAN-D4": 253.9, "ωB97M(2)": 271.1, "CCSD(T)": 273.0}, {"member": "Ti(OMe)3(OEt) (Z = OMe, methoxo)", "ωB97M-V": 265.5, "PBE0-D3(BJ)": 262.2, "r²SCAN-D4": 246.9, "ωB97M(2)": 263.3, "CCSD(T)": 266.4}, {"member": "Ti(OEt)4 (Z = OEt, ethoxo)", "ωB97M-V": 262.2, "PBE0-D3(BJ)": 260.6, "r²SCAN-D4": 244.3, "ωB97M(2)": 259.5, "CCSD(T)": 263.2}], "agreement": {"margin": 4.0, "all methods": {"on_each_member's_sign": {"agree": 4, "disagree": 0}, "on_each_pair's_order": {"agree": 5, "disagree": 0, "too_close_to_tell": 1}}, "PBE0-D3(BJ) against ωB97M-V": {"on_each_member's_sign": {"agree": 4, "disagree": 0}, "on_each_pair's_order": {"agree": 5, "disagree": 0, "too_close_to_tell": 1}, "mean_difference": -0.85, "mean_absolute_difference_as_percent_of_the_mean_size": 1.4, "mean_absolute_difference_in_changes_between_members_as_percent_of_their_mean_size": 22.7}, "r²SCAN-D4 against ωB97M-V": {"on_each_member's_sign": {"agree": 4, "disagree": 0}, "on_each_pair's_order": {"agree": 5, "disagree": 0, "too_close_to_tell": 1}, "mean_difference": -15.1, "mean_absolute_difference_as_percent_of_the_mean_size": 5.9, "mean_absolute_difference_in_changes_between_members_as_percent_of_their_mean_size": 28.2}, "ωB97M(2) against ωB97M-V": {"on_each_member's_sign": {"agree": 4, "disagree": 0}, "on_each_pair's_order": {"agree": 5, "disagree": 0, "too_close_to_tell": 1}, "mean_difference": -2.77, "mean_absolute_difference_as_percent_of_the_mean_size": 1.1, "mean_absolute_difference_in_changes_between_members_as_percent_of_their_mean_size": 11.2}, "CCSD(T) against ωB97M-V": {"on_each_member's_sign": {"agree": 4, "disagree": 0}, "on_each_pair's_order": {"agree": 5, "disagree": 0, "too_close_to_tell": 1}, "mean_difference": 1.52, "mean_absolute_difference_as_percent_of_the_mean_size": 0.6, "mean_absolute_difference_in_changes_between_members_as_percent_of_their_mean_size": 4.9}}}]}